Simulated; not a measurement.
{"formula": "SrSe", "space_group": "Fm-3m", "property": "the electronic and static permittivities, Born charges and optical vibrations at Γ", "method": {"name": "the dielectric response, starting from the crystal as relaxed in HSE06", "program": "our DFT code", "run_in": "HSE06", "as_run": ["Our DFT code calculated the response to a field and the vibrations at Γ by perturbation theory in HSE06, for the relaxed crystal."], "by_quantity": ["birefringence: HSE06, of the electrons alone, at long wavelengths; in size", "refractive index: HSE06, of the electrons alone, at long wavelengths"], "in_general": "Perturbation theory gives the electronic permittivity and, except in most magnets, the Born charges. Where it can't take the ground state's functional, another stands in. Harmonic vibrations give the ions' part. Against measurements, r²SCAN's electronic permittivity was typically 5% off (HSE06's 2%), at worst 31% high or 66% low, and the top frequency 3%. Across 120 crystals, r²SCAN's static permittivity was typically 4% off below 20, and 21% above. Our DFT code gives the electrons' response and force constants. A repeat uses VASP. Our own scripts take slopes where runs give only forces or Berry phases, impose symmetry and sum rules, find the modes, and apply Gonze and Lee's formulas."}, "notes": ["Our DFT code calculated the response to a field and the vibrations at Γ by perturbation theory in HSE06, for the relaxed crystal."], "values": {"electronic_permittivity": 4.64, "static_permittivity": 10.7, "refractive_index": 2.153, "birefringence": 0, "lowest_optical_vibration_at_Γ_in_cm⁻¹": 132, "highest_vibration_at_Γ_without_the_longitudinal_shift_in_cm⁻¹": 132, "highest_vibration_at_Γ_with_the_longitudinal_shift_in_cm⁻¹": 201}, "structure": {"cell": {"a": 6.276}, "sites": [["Sr", "4a", 0, 0, 0], ["Se", "4b", 0.5, 0.5, 0.5]], "relaxed_in": "HSE06", "starting_structure": "a measured one from the Crystallography Open Database"}, "notes_on_the_results": {"notes": ["Electronic permittivity ε∞, with the ions held: 4.64. Well below the gap and above the vibrations, the mean gives a refractive index of 2.153.", "Born charges in e, as means over directions: Sr +2.35, Se −2.35.", "Static permittivity, with the ions free and the cell held: 10.7. The ions' part comes from the vibration at 132 cm⁻¹, whose kinetic energy is 53% Se and 47% Sr.", "Optical vibrations at Γ, without the longitudinal shift, in cm⁻¹: 132* (×3). Those marked * are infrared-active. With the field that a long polar wave brings, the highest frequency in any direction is 201 cm⁻¹."]}, "run_times": {"this_calculation": ["Our DFT code, HSE06 DFPT Γ-point phonons with their ground state (2 atoms, 5×5×5 k-mesh): 12 s on 16 vCPUs (Intel Xeon).", "Our DFT code, HSE06 single point (2 atoms, 4×4×4 k-mesh): 3 s on 16 vCPUs (Intel Xeon).", "Our DFT code, HSE06 DFPT permittivity and Born charges with their ground state (2 atoms, 4×4×4 k-mesh, 4×4×4 k-mesh for the field's response in a reduced basis, 3×3×3 k-mesh for the exact exchange in that response): 65 s on 16 vCPUs (Intel Xeon).", "Together these used 21 vCPU-minutes."]}}